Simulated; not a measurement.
{"formula": "Cs2Hg3Ge2S8", "space_group": "P-1", "property": "band gap under pressure", "method": {"name": "r²SCAN+rVV10, from cells of slightly less and more volume with the shape and atoms relaxed, at 0 K", "program": "dft", "known_error": "In our tests of r²SCAN on nine mostly stiff crystals without moments, the gap's dE/d ln V was on average 1.0 eV from the measured one and its dE/dP 7 meV per GPa, though a soft crystal's error per GPa can be many times that."}, "notes": ["The slopes leave out spin–orbit coupling, which can change them.", "The remaining notes are on the crystal's structure and ground state.", "The gap in r²SCAN+rVV10 is typically 20 to 30% too narrow, by our tests."], "values": {"gap_slope_with_pressure_meV_per_GPa": 51.9, "gap_slope_with_log_volume_eV": -1.02, "least_direct_gap_slope_with_log_volume_eV": -1.02, "hydrostatic_bulk_modulus_GPa": 19.7}, "structure": {"cell": {"a": 6.601, "b": 7.812, "c": 9.03, "alpha": 107.9, "beta": 91.8, "gamma": 108.33}, "sites": [["Cs", "2i", 0.3938, 0.5414, 0.7546], ["Hg", "1a", 0, 0, 0], ["Hg", "2i", 0.1929, 0.9265, 0.6171], ["Ge", "2i", 0.2335, 0.8355, 0.2357], ["S", "2i", -0.0007, 0.7037, 0.0122], ["S", "2i", 0.1663, 0.647, 0.3815], ["S", "2i", 0.2159, 0.1187, 0.3722], ["S", "2i", 0.4487, 0.1372, 0.8488]], "relaxed_in": "r²SCAN+rVV10", "starting_structure": "a calculated one from the Materials Cloud three-dimensional crystals database, as copied in the data set Massive Atomic Diversity"}, "ground_state": {"method": "r²SCAN+rVV10", "program": "dft", "energy_above_hull_meV_per_atom": 0, "band_gap_eV": 2.28, "band_gap_with_spin_orbit_eV": 2.28, "magnetic_order": "none"}, "notes_on_the_results": {"notes": ["With 2% less and more volume (steps of 0.02 in ln V), and the shape and atoms relaxed, the pressure changes by +0.42 and −0.36 GPa, which is a bulk modulus of 19.7 GPa. Each 1% of volume changes a by 0.15%, b by 0.33% and c by 0.49%, and the angles too.", "The r²SCAN+rVV10 gap changes by +22 meV when squeezed and by −19 meV when stretched, so dE/d ln V is −1.02 eV and dE/dP is 51.9 meV per GPa.", "The gap stays direct, so the least direct gap has nearly the same slope."]}, "run_times": {"this_property": ["r²SCAN+rVV10 relaxation in a fixed cell, 11 runs (15 atoms, 100 k-points): from 25 s (3 steps) to 48 s (6 steps) on 16 vCPUs (AMD EPYC), summing to 6.8 min.", "r²SCAN+rVV10 single point with band energies, 3 runs (15 atoms, bands at 76 k-points): from 12 s (24 k-points) to 17 s (30 k-points) on 16 vCPUs (AMD EPYC), summing to 44 s.", "Together these used 2.0 vCPU-hours."]}}